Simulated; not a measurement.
{"formula": "Pd8Zn", "space_group": "I4/mmm", "property": "Bader charges", "method": {"name": "r²SCAN, with Bader's analysis of the density", "program": "our DFT code", "known_error": "In our tests on over 100 crystals, our DFT code's and VASP's mean charges of an element differed by 0.01 e in the median, and by about 0.3 e at most, in perchlorates, where our DFT code's match a calculation with all the electrons."}, "notes": ["A Bader charge is not an oxidation state: in a salt it's usually smaller, and in an alloy it also counts how the atoms share the space.", "Our own script averages the atoms' charges, and gives any maximum of the density on a bond between two like atoms of a non-metal or metalloid to those atoms.", "Electrons between the atoms, as in an electride, count as an atom's unless the density has a maximum there."], "structure": {"cell": {"a": 8.286, "c": 3.859}, "sites": [["Pd", "8h", 0.3361, 0.3361, 0], ["Pd", "8i", 0.3307, 0, 0], ["Zn", "2a", 0, 0, 0]], "relaxed_in": "r²SCAN", "starting_structure": "a calculated one from the Open Quantum Materials Database"}, "values": {"mean_charges_e": {"Pd": -0.08, "Zn": 0.61}, "mean_basin_volumes_Å3": {"Pd": 15.2, "Zn": 10.9}}, "ground_state": {"method": "r²SCAN", "program": "our DFT code", "energy_above_hull_meV_per_atom": 0, "magnetic_order": "none"}, "run_times": {"this_property": ["Our DFT code, r²SCAN single point with Bader charges (9 atoms, 648 k-points): 27 s on 4 vCPUs (AMD EPYC)."]}}